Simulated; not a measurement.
{"formula": "Pt2AgIn2", "space_group": "P4/mbm", "property": "electric field gradients and quadrupole couplings", "method": {"name": "r²SCAN", "program": "dft", "known_error": "These runs use's own PAW data, which differ from the ground state's."}, "notes": ["The gradients are for atoms at rest. Vzz is the tensor's principal value of largest size. A coupling is the size of eQVzz/h, for the isotope's tabulated quadrupole moment Q (Stone, IAEA, INDC(NDS)-0833, 2021).", "Spin–orbit coupling is left out, which can move the gradients at and beside Pt and In. In our tests it moved some heavy elements' by next to nothing, and Bi's in Bi₂Se₃ by over half.", "We haven't compared a gradient at Pt with measurement, so the known error doesn't cover it."], "caution": "Some of these results are doubtful; see the notes after them.", "structure": {"cell": {"a": 7.519, "c": 3.279}, "sites": [["Pt", "4g", 0.1388, 0.6388, 0], ["Ag", "2a", 0, 0, 0], ["In", "4h", 0.3397, 0.8397, 0.5]], "relaxed_in": "r²SCAN", "starting_structure": "a calculated one from the Alexandria database"}, "values": {"sites": {"Pt": {"Vzz_1e21_V_per_m2": -7.94, "asymmetry": 0.31, "Vzz_axis": "at right angles to c (towards a neighbouring Pt)"}, "Ag": {"Vzz_1e21_V_per_m2": 9.59, "asymmetry": 0.0}, "In": {"Vzz_1e21_V_per_m2": 11.0, "asymmetry": 0.81, "isotope": "115In", "quadrupole_coupling_size_MHz": 206, "highest_NQR_line_MHz": 32.5}}}, "ground_state": {"method": "r²SCAN", "program": "dft", "energy_above_hull_meV_per_atom": 79, "magnetic_order": "none"}, "notes_on_the_results": {"notes": ["By Löwdin's projections in the DFT code, Pt's d orbitals hold 9.17 electrons, and dxy + dx²−y² − (dxz + dyz)/2 − dz² is +0.04, with z along the axis of Vzz. These counts move charge from anions to cations, so they compare only between sites with like neighbours, and to about 0.03 electron. A positive imbalance makes Vzz more positive, but uneven p orbitals, which aren't counted, often outweigh it.", "The gradient at Pt is what is left of large parts that cancel.", "At Ag and In, a coarser mesh of k-points may change the gradient by up to a quarter, or by 0.04 × 10²¹ V/m² where it is small.", "Where the asymmetry is near 1, Vzz's sign and axis say little."]}, "run_times": {"this_property": ["r²SCAN single point with electric field gradients (10 atoms, 2,160 k-points): 94 s on 4 vCPUs (Intel Xeon).", "r²SCAN single point with electric field gradients on a coarser k-mesh as a check (10 atoms, 980 k-points): 28 s on 4 vCPUs (Intel Xeon).", "r²SCAN single point (10 atoms, 500 k-points): 30 s on 4 vCPUs (AMD EPYC).", "Together these used 10 vCPU-minutes."]}}